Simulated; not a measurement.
{"formula": "Ru2TiSn", "space_group": "Fm-3m", "property": "relaxed structure and ground state", "method": {"name": "LDA", "program": "dft", "in_general": "The crystal is relaxed with density functional theory in a plane-wave PAW code, using LDA, the local density approximation, with spin. DFT starts from a learned potential's guess (PET-MAD or PET-OMat) where that lies near the starting structure, and from the starting structure too where the guess goes far. A few collinear magnetic orders are tried wherever a moment survives, and the relaxation keeps the starting symmetry unless such an order lowers it. All this is at 0 K, for perfectly ordered crystals, without zero-point energy, spin–orbit coupling, a Hubbard U or long-range dispersion forces.", "caveats": ["Its PAW files were made for PBE, and in tests two programs' LDA formation energies typically differed by 0.01 eV per atom, and by 0.02 in oxides."]}, "values": {"volume_Å3_per_atom": 14.72, "density_g_per_cm3": 10.4, "formation_energy_eV_per_atom": -0.579, "band_gap_eV": 0.0, "magnetic_order": "none"}, "structure": {"cell": {"a": 6.175}, "sites": [["Ru", "8c", 0.25, 0.25, 0.25], ["Ti", "4a", 0, 0, 0], ["Sn", "4b", 0.5, 0.5, 0.5]], "relaxed_in": "LDA", "starting_structure": "a calculated one from the Materials Cloud three-dimensional crystals database, as copied in the data set Massive Atomic Diversity", "before_relaxation": {"space_group": "Fm-3m", "cell": {"a": 6.216}, "sites": [["Ru", "8c", 0.25, 0.25, 0.25], ["Ti", "4a", 0, 0, 0], ["Sn", "4b", 0.5, 0.5, 0.5]]}}, "notes_on_the_results": {"notes": ["Relaxed Ru₂TiSn: space group Fm-3m, 4 atoms in the primitive cell, 14.72 Å³ per atom, 10.40 g/cm³", "Neighbours: Ru has 4 Ti at 2.67 Å, 4 Sn at 2.67 Å and 6 Ru at 3.09 Å. Ti has 8 Ru at 2.67 Å and 6 Sn at 3.09 Å. Sn has 8 Ru at 2.67 Å and 6 Ti at 3.09 Å.", "Formation energy: −0.579 eV per atom, from hcp Ru (space group P6_3/mmc), ω-Ti (space group P6/mmm; LDA puts this form 24 meV per atom lower than hcp Ti) and white Sn (space group I4_1/amd; LDA puts this form 18 meV per atom lower than grey Sn).", "Magnetism: no moments. No lower state came from starting with parallel spins.", "Band gap (LDA): none, as the valence and conduction bands overlap, by at least 0.20 eV. The density of states at the Fermi level, averaged over about 0.1 eV, is 0.05 per eV per atom."]}, "run_times": {"this_calculation": ["LDA single point, 4 runs (4 atoms): from 3 s (8×8×8 k-mesh, light settings) to 5 s (6×6×6 k-mesh, spin-polarised) on 4 vCPUs (Intel Xeon), summing to 16 s.", "LDA relaxation, 2 runs (4 atoms, 4 steps): 5 s (9×9×9 k-mesh) and 11 s (15×15×15 k-mesh) on 4 vCPUs (Intel Xeon).", "LDA single point with band energies, 4 runs (4 atoms, 9×9×9 k-mesh): from 4 s (bands at 11 k-points) to 7 s (bands at 376 k-points) on 4 vCPUs (Intel Xeon), summing to 20 s.", "Together these used 3.5 vCPU-minutes."]}}